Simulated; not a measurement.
{"formula": "CoTaO4", "space_group": "C2/m", "property": "electric field gradients and quadrupole couplings", "method": {"name": "r²SCAN+U (U = 2.3 eV on Co)", "program": "dft", "known_error": "In our tests on 74 crystals, none a known magnet or with a U, 83 quadrupole couplings lay typically 10% from the measured ones, but small ones can be far off, and in four salts with nearly degenerate d orbitals Fe's Mössbauer splittings were mostly 1.6 to 3 times too large."}, "notes": ["The gradients are for atoms at rest. Vzz is the tensor's principal value of largest size. A coupling is the size of eQVzz/h, for the isotope's tabulated quadrupole moment Q (Stone, IAEA, INDC(NDS)-0833, 2021). A site's number counts its element's sites in the structure's order.", "Spin–orbit coupling is left out, which can move the gradients at and beside Ta. In our tests it moved some heavy elements' by next to nothing, and Bi's in Bi₂Se₃ by over half.", "The remaining notes are on the crystal's structure and ground state.", "In a compound of low-spin Fe, Co or Ni without moments, the gap in r²SCAN+U can be too wide as well as too narrow."], "caution": "Some of these results are doubtful; see the notes after them.", "values": {"sites": {"Co": {"Vzz_1e21_V_per_m2": 3.92, "asymmetry": 0.54, "Vzz_axis": "along b (towards a neighbouring O)", "isotope": "59Co", "quadrupole_coupling_size_MHz": 39.8, "highest_NQR_line_MHz": 8.27}, "Ta": {"Vzz_1e21_V_per_m2": 8.18, "asymmetry": 0.76, "isotope": "181Ta", "quadrupole_coupling_size_MHz": 627, "highest_NQR_line_MHz": 126}, "O1": {"Vzz_1e21_V_per_m2": 5.46, "asymmetry": 0.15, "isotope": "17O", "quadrupole_coupling_size_MHz": 3.38, "highest_NQR_line_MHz": 1.01}, "O2": {"Vzz_1e21_V_per_m2": 4.22, "asymmetry": 0.08, "isotope": "17O", "quadrupole_coupling_size_MHz": 2.61, "highest_NQR_line_MHz": 0.782}, "O3": {"Vzz_1e21_V_per_m2": -5.62, "asymmetry": 0.93, "isotope": "17O", "quadrupole_coupling_size_MHz": 3.48, "highest_NQR_line_MHz": 0.932}, "O4": {"Vzz_1e21_V_per_m2": -7.11, "asymmetry": 0.29, "isotope": "17O", "quadrupole_coupling_size_MHz": 4.4, "highest_NQR_line_MHz": 1.3}}}, "structure": {"cell": {"a": 12.061, "b": 3.813, "c": 6.433, "beta": 107.75}, "sites": [["Co", "4i", 0.205, 0, 0.3272], ["Ta", "4i", 0.1059, 0, 0.7337], ["O", "4i", 0.0575, 0, 0.3659], ["O", "4i", 0.1437, 0, 0.0259], ["O", "4i", 0.2638, 0, 0.641], ["O", "4i", 0.3593, 0, 0.3015]], "relaxed_in": "r²SCAN+U (U = 2.3 eV on Co)", "starting_structure": "a calculated one from the Alexandria database"}, "ground_state": {"method": "r²SCAN+U", "program": "dft", "energy_above_hull_meV_per_atom": 66, "magnetic_order": "none"}, "notes_on_the_results": {"notes": ["By Löwdin's projections, Co's d orbitals hold 7.22 electrons, and dxy + dx²−y² − (dxz + dyz)/2 − dz² is +0.03, with z along the axis of Vzz. These counts move charge from anions to cations, so they compare only between sites with like neighbours, and to about 0.03 electron. A positive imbalance makes Vzz more positive, but uneven p orbitals, which aren't counted, often outweigh it.", "Where the asymmetry is near 1, Vzz's sign and axis say little."]}, "run_times": {"this_property": ["r²SCAN+U single point with electric field gradients (12 atoms, 270 k-points): 26 s on 4 vCPUs (AMD EPYC).", "r²SCAN+U single point (12 atoms, 270 k-points): 27 s on 4 vCPUs (AMD EPYC).", "Together these used 3.5 vCPU-minutes."]}}